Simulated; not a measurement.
{"formula": "C12H12CuN10O2", "space_group": "P2_1/c", "property": "relaxed structure and formation energy", "method": {"name": "r²SCAN+rVV10", "program": "dft", "known_error": "On molecular and organic crystals with hydrogen in our tests, none with a Hubbard U, it put 14 formation energies 0.1 eV per atom below their measured enthalpies, and made volumes 5% too small, on average. Its competing phases and elements may have used any of our builds. Put on one zero, their energies agreed within 0.13 meV per atom in nine of ten, but about one magnetic run in fifty ended in another state."}, "notes": ["The hull is built from a list of measured and predicted phases of these elements, in the same method. Most of those were relaxed by a learned potential and then loosely by DFT, which in a few left the potential's cell as it was.", "In our tests the cohesive energies of 22 transition metals missed by 0.4 eV per atom on average, and a compound carries its elements' errors in proportion.", "The formation energy leaves out zero-point energy, which matters with so much hydrogen.", "The cohesive energy is relative to free atoms, and not to free molecules.", "An organic compound can lie far above the hull and still keep, since its bonds change only over high barriers.", "The groups are judged by their atoms' distances, and leave out bonds to metals.", "A label such as C1 counts that element's sites, in the structure's order.", "The formation energy is relative to fcc Cu, graphite, O₂ molecules, N₂ molecules and H₂ molecules.", "Our list of phases has no other structure of this formula, so none was compared.", "r²SCAN binds monovalent Cu in oxides too weakly against divalent Cu and the metal, by about 0.1 eV for each Cu atom in our test against measurement. So it makes Cu₂O unstable against CuO and Cu, though the real one is stable.", "Without a U, the gap in r²SCAN+rVV10 of a compound with moments on an open d shell can be several times too narrow.", "r²SCAN+rVV10 can choose the wrong magnetic order, or give one to a crystal that really has none."], "caution": "Some of these results are doubtful; see the notes after them.", "structure": {"cell": {"a": 7.846, "b": 12.56, "c": 7.289, "beta": 99.82}, "sites": [["Cu", "2a", 0, 0, 0], ["C", "4e", 0.0579, 0.2173, 0.9573], ["C", "4e", 0.2043, 0.1695, 0.8916], ["C", "4e", 0.3179, 0.0081, 0.8188], ["C", "4e", 0.3368, 0.2259, 0.8318], ["C", "4e", 0.4524, 0.0588, 0.7527], ["C", "4e", 0.4633, 0.1691, 0.7616], ["O", "4e", 0.1735, 0.0177, 0.3044], ["N", "4e", 0.0147, 0.1812, 0.4701], ["N", "4e", 0.0621, 0.6539, 0.4897], ["N", "4e", 0.1365, 0.6836, 0.9679], ["N", "4e", 0.1829, 0.7179, 0.4432], ["N", "4e", 0.197, 0.0621, 0.8882], ["H", "4e", 0.113, 0.0676, 0.3752], ["H", "4e", 0.1735, 0.5512, 0.8676], ["H", "4e", 0.3058, 0.5779, 0.3183], ["H", "4e", 0.337, 0.1879, 0.3382], ["H", "4e", 0.4314, 0.7106, 0.7869], ["H", "4e", 0.4504, 0.5122, 0.8002]], "relaxed_in": "r²SCAN+rVV10", "before_relaxation": {"source": "a measured one from the Crystallography Open Database", "space_group": "P2_1/c", "cell": {"a": 7.989, "b": 12.709, "c": 7.391, "beta": 97.73}, "sites": [["Cu", "2a", 0, 0, 0], ["C", "4e", 0.0603, 0.2152, 0.9567], ["C", "4e", 0.2061, 0.1671, 0.8893], ["C", "4e", 0.3205, 0.0075, 0.82], ["C", "4e", 0.338, 0.2223, 0.8288], ["C", "4e", 0.4549, 0.0578, 0.7553], ["C", "4e", 0.464, 0.1663, 0.7622], ["O", "4e", 0.1648, 0.0159, 0.297], ["N", "4e", 0.0204, 0.1842, 0.4698], ["N", "4e", 0.0583, 0.6524, 0.4897], ["N", "4e", 0.1306, 0.6857, 0.966], ["N", "4e", 0.1777, 0.7171, 0.4407], ["N", "4e", 0.1987, 0.0606, 0.8877], ["H", "4e", 0.118, 0.0552, 0.349], ["H", "4e", 0.159, 0.5341, 0.841], ["H", "4e", 0.315, 0.5672, 0.316], ["H", "4e", 0.3413, 0.203, 0.3333], ["H", "4e", 0.4436, 0.7019, 0.7788], ["H", "4e", 0.4605, 0.5182, 0.793]]}}, "values": {"formation_energy_eV_per_atom": -0.067, "energy_above_hull_meV_per_atom": 246, "cohesive_energy_eV_per_atom": 4.89, "band_gap_eV": 1.66, "gap_is_direct": true, "least_direct_gap_eV": 1.66, "density_g_per_cm3": 1.84, "volume_Å3_per_atom": 9.56, "magnetic_order": "ferromagnetic", "kind_of_order_is_decided_in_this_method": false, "net_moment_μB_per_formula_unit": 1.0, "covalent_groups_of_non_metals_per_formula_unit": {"C6H4N5": 2, "H2O": 2}, "dimensions_of_bonding": 0, "is_polar": false, "nearest_neighbours_Å": {"O–H": 0.98, "C–H": 1.08, "N–N": 1.31, "C–N": 1.33, "Cu–N": 2.0}, "neighbours": {"Cu": "4 N (2 at 2.00 and 2 at 2.02 Å) and 2 O at 2.41 Å [CuN₄O₂ octahedron, uneven bonds, angles 81 to 99°]", "C1": "2 N at 1.33 and 1.34 Å and 1 C at 1.45 Å", "C2": "1 N at 1.35 Å and 2 C at 1.39 and 1.45 Å", "C3": "1 H at 1.08 Å, 1 N at 1.33 Å and 1 C at 1.39 Å (N–C–C 122°)", "C4, C5 and C6": "1 H at 1.08 Å and 2 C at 1.39 Å (C–C–C 118 to 119°)", "O": "2 H at 0.98 Å (106° apart) and 1 Cu at 2.41 Å", "N1": "1 C at 1.33 Å and 1 N at 1.34 Å (C–N–N 105°)", "N2": "1 N at 1.33 Å, 1 C at 1.34 Å (N–N–C 106°) and 1 Cu at 2.00 Å", "N3 and N4": "2 N at 1.31 to 1.34 Å (108 to 110° apart)", "N5": "2 C at 1.33 and 1.35 Å (119° apart) and 1 Cu at 2.02 Å", "H1 and H2": "1 O at 0.98 Å, facing 1 N at 1.82 to 1.86 Å (O–H···N 167 to 171°)", "H3, H4, H5 and H6": "1 C at 1.08 Å"}, "lowest_mixture_of_other_formulas": [{"formula": "C3H6N6", "space_group": "P2_1/c", "share_of_atoms": 0.405, "formation_energy_eV_per_atom": -0.23}, {"formula": "NH4CH2O2N", "space_group": "Ibam", "share_of_atoms": 0.297, "formation_energy_eV_per_atom": -0.731, "structure_is_from": "the Materials Project"}, {"formula": "C", "share_of_atoms": 0.216}, {"formula": "N2", "space_group": "P4_2/mnm", "share_of_atoms": 0.054, "formation_energy_eV_per_atom": -0.047, "structure_is_from": "the Materials Project"}, {"formula": "Cu", "share_of_atoms": 0.027}], "energy_above_that_mixture_meV_per_atom": 246}, "measured": ["Measured at 150 K: a = 7.989 Å, b = 12.709 Å, c = 7.391 Å and β = 97.73° (Mukhopadhyay et al., Dalton Transactions, 2009; COD 7001468). The relaxed volume is 4.8% smaller. In the measured cell, the relaxed fractional coordinates put every atom but H within 0.09 Å of its measured place, and every H within 0.31 Å. A measured place of H is often rough, above all where it was found with X-rays, which hardly see H and put it too near the atom that it is bonded to."], "notes_on_the_results": {"notes": ["DFT reaches this structure both by itself and after a learned potential has taken the relaxation's first steps. No distortion of lower symmetry was looked for, except any that an order of spins or orbitals brings, so the crystal may be unstable against one.", "The strongest bonds, judged by their lengths, form separate CuC₁₂O₂N₁₀H₁₂ groups, and the shortest contact between those is N–H at 1.82 Å. Between atoms other than H it is O–N at 2.78 Å.", "The magnetic order is undecided, since the lowest states are too close to rank with confidence. The spins lie 7.3 Å or more apart and hardly couple, so they would be paramagnetic at all but the lowest temperatures.", "The band gap is direct, at Γ. Both edges of the gap belong to the minority spin."]}, "run_times": {"relaxation_and_ground_state": ["The learned potential PET-MAD, first guess at the structure, which DFT may not use (74 atoms): 27 s on 4 vCPUs (Intel Xeon).", "r²SCAN+rVV10 single point, 13 runs: from 13 s (74 atoms, 8 k-points, light settings) to 51 s (148 atoms, 8 k-points, spin-polarised, light settings) on 16 vCPUs, summing to 4.8 min.", "r²SCAN+rVV10 relaxation, 7 runs (spin-polarised): from 25 s (74 atoms, 20 k-points, 2 steps) to 3.2 min (148 atoms, 36 k-points, 2 steps) on 16 vCPUs, summing to 8.6 min.", "r²SCAN+rVV10 single point with band energies, 2 runs (74 atoms, 72 k-points, spin-polarised): 27 s (bands at 5 k-points) and 2.6 min (bands at 69 k-points) on 16 vCPUs.", "Together these used 4.4 vCPU-hours."]}}